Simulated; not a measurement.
{"formula": "MgZr4Pd5", "space_group": "P4/mmm", "property": "electric field gradients and quadrupole couplings", "method": {"name": "r²SCAN", "program": "our DFT code", "known_error": "In our tests on 74 crystals, 83 quadrupole couplings of various elements lay typically 10% from the measured ones, and within 25% four times in five, though small ones can be far off."}, "notes": ["The gradients are for atoms at rest. Vzz is the tensor's principal value of largest size. A coupling is the size of eQVzz/h, for the isotope's tabulated quadrupole moment Q (Stone, IAEA, INDC(NDS)-0833, 2021). A site's number counts its element's sites in the structure's order."], "caution": "Some of these results are doubtful; see the notes after them.", "structure": {"cell": {"a": 3.251, "c": 17.119}, "sites": [["Mg", "1a", 0, 0, 0], ["Zr", "2g", 0, 0, 0.1918], ["Zr", "2g", 0, 0, 0.3975], ["Pd", "1d", 0.5, 0.5, 0.5], ["Pd", "2h", 0.5, 0.5, 0.0944], ["Pd", "2h", 0.5, 0.5, 0.2953]], "relaxed_in": "r²SCAN", "starting_structure": "a calculated one from the Alexandria database"}, "values": {"sites": {"Mg": {"Vzz_1e21_V_per_m2": -0.13, "asymmetry": 0.0, "Vzz_axis": "along c", "isotope": "25Mg", "quadrupole_coupling_size_MHz": 0.616, "highest_NQR_line_MHz": 0.185}, "Zr1": {"Vzz_1e21_V_per_m2": -0.86, "asymmetry": 0.0, "isotope": "91Zr", "quadrupole_coupling_size_MHz": 3.67, "highest_NQR_line_MHz": 1.1}, "Zr2": {"Vzz_1e21_V_per_m2": -0.73, "asymmetry": 0.0, "isotope": "91Zr", "quadrupole_coupling_size_MHz": 3.13, "highest_NQR_line_MHz": 0.938}, "Pd1": {"Vzz_1e21_V_per_m2": -0.4, "asymmetry": 0.0, "isotope": "105Pd", "quadrupole_coupling_size_MHz": 6.43, "highest_NQR_line_MHz": 1.93}, "Pd2": {"Vzz_1e21_V_per_m2": -1.19, "asymmetry": 0.0, "isotope": "105Pd", "quadrupole_coupling_size_MHz": 19.0, "highest_NQR_line_MHz": 5.7}, "Pd3": {"Vzz_1e21_V_per_m2": 0.83, "asymmetry": 0.0, "isotope": "105Pd", "quadrupole_coupling_size_MHz": 13.3, "highest_NQR_line_MHz": 3.98}}}, "ground_state": {"method": "r²SCAN", "program": "our DFT code", "energy_above_hull_meV_per_atom": 74, "magnetic_order": "none"}, "notes_on_the_results": {"notes": ["At Mg, a coarser mesh of k-points changes the gradient by 13%.", "The gradient at Pd1, Pd2 and Pd3 is what is left of large parts that cancel. In our repeats of gradients over 0.3 × 10²¹ V/m² that passed our other checks, our DFT code's and VASP's sizes differed by over a quarter at 3 of 36 sites of Pd and 12 of 55 of Pt.", "At Zr1, Zr2, Pd1, Pd2 and Pd3, a coarser mesh of k-points may change the gradient by up to a quarter, or by 0.04 × 10²¹ V/m² where it is small."]}, "run_times": {"this_property": ["Our DFT code, r²SCAN single point with electric field gradients (10 atoms, 2,166 k-points): 17 s on 16 vCPUs (AMD EPYC).", "Our DFT code, r²SCAN single point with electric field gradients (10 atoms, 1,024 k-points): 36 s on 4 vCPUs (AMD EPYC).", "Together these used 6.9 vCPU-minutes."]}}